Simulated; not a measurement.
{"formula": "NaRaBO3", "space_group": "C2/m", "property": "refractive index and optical absorption", "method": {"name": "r²SCAN by independent particles, moved to HSE06's gap, without excitons, local fields, phonons or spin–orbit coupling", "program": "dft", "known_error": "In our tests on 54 crystals with direct gaps over 1.2 eV, it missed the refractive index measured below the gap by 3% on average, while Abbe numbers were about a quarter too high, and absorption near the edge was often only half the measured."}, "notes": ["The remaining notes are on the crystal's structure and ground state.", "Nearly all the compounds of Ra from which the hull is built are copies of like elements' compounds, so a missing competing phase is likelier than usual.", "The gap in r²SCAN is typically 20 to 30% too narrow, by our tests."], "values": {"refractive_index_at_long_wavelengths": 1.72, "electronic_permittivity": 2.97, "refractive_index_at_589_nm": 1.74, "refractive_index_at_589_nm_by_polarisation": {"at 35° from c": 1.72, "along b": 1.75, "at 27° from a": 1.75}, "birefringence_at_long_wavelengths": 0.03, "birefringence_at_589_nm": 0.031, "abbe_number": 58, "onset_of_direct_absorption_at_1_per_μm_eV": 5.75, "onset_above_band_gap_eV": 0.52, "onset_of_direct_absorption_at_10_per_μm_eV": 7.54, "direct_absorption_at_589_nm_per_μm": 0, "efficiency_of_an_ideal_solar_cell_0.5_μm_thick_by_direct_absorption_percent": 0.0}, "structure": {"cell": {"a": 9.785, "b": 5.669, "c": 6.211, "beta": 97.1}, "sites": [["Na", "2a", 0, 0, 0], ["Na", "2c", 0, 0, 0.5], ["Ra", "4i", 0.3345, 0, 0.2536], ["B", "4i", 0.3313, 0, 0.7487], ["O", "4i", 0.1989, 0, 0.8077], ["O", "8j", 0.1022, 0.2888, 0.282]], "relaxed_in": "r²SCAN", "starting_structure": "a guess, made by putting other elements into another crystal's structure, with its cell estimated from like compounds, by learned potentials and a fit to DFT's volumes"}, "ground_state": {"method": "r²SCAN", "program": "dft", "energy_above_hull_meV_per_atom": 0, "magnetic_order": "none"}, "notes_on_the_results": {"notes": ["Every transition is moved up by 0.99 eV, which makes the least direct gap 5.24 eV, as in HSE06. That is also its band gap.", "The transition across r²SCAN's least direct gap, at Γ, is forbidden or nearly so: its Kane energy 2|p|²/m is under 0.01 eV. The first transition at that point whose mean Kane energy is 1 eV or more lies 0.42 eV higher.", "Direct absorption that is under 1 per μm, but can still matter in a thick piece, begins at the least direct gap of 5.24 eV.", "Some polarisation reaches 1 per μm at 5.68 eV, and at 6.82 eV all of them do, a spread of 1.14 eV. The first polarisation lies along b and the last perpendicular to the ab plane, 90° apart.", "Up to 12 eV, the mean ε₂, smoothed by 0.1 eV, has peaks of 4.0 at 9.9 eV and 3.5 at 10.7 eV.", "The onsets share the error of HSE06's gap. In our tests on crystals other than halides to which it gave 4 to 6 eV, HSE06 missed 14 measured band gaps by 0.4 eV on average, nearly always too narrow, and 28 edges of absorption by as much, either way."]}, "run_times": {"this_property": ["HSE06 single point with band energies (12 atoms, 36 k-points, bands at 4 k-points): 13 s on 16 vCPUs (AMD EPYC).", "r²SCAN single point with independent-particle optics, 2 runs (12 atoms, 100 k-points): 35 s (1 k-point for the optics, 32 empty bands) and 7.5 min (47 empty bands, k·p interpolation between the k-points) on 4 vCPUs (Intel Xeon).", "Together these used 36 vCPU-minutes."]}}